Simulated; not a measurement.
{"material": "Pt(111) on B-ended TiB₂(0001) (aluminium diboride structure)", "family": "metal films on ceramics with which they would react", "design": {"metal": "Pt(111)", "substrate": "TiB2(0001):B"}, "interface": "Pt(111) on B-ended TiB₂(0001) (aluminium diboride structure)", "metal_structure": "fcc", "model": "A clean film on a clean face, at 0 K. It is strained to a common cell with at least six of its atoms to a layer, and never to a smaller one or a multiple of that, even where the two lattices match, so it usually meets the face at many different sites. The work of adhesion is the work to part them, or twice the metal's surface energy if that is less. The contact angle follows from it by the Young–Dupré equation.", "method": "r²SCAN+rVV10 with PAW at 450 eV, in the DFT code. The learned potential PET-MAD searched for the face's reconstruction and the film's placing, and DFT relaxed the lowest that it found, with the ceramic's lower half held and the film's outer layers rigid. There is no dipole correction. The metal's surface energy is for the film's own strain, by r²SCAN+rVV10, with its own PAW datasets and a smooth cutoff centred on 570 eV. The crystal was strained in the plane as the film is, and its planes' spacing was relaxed. A slab of eight such planes, with one cell in the plane and so no room to reconstruct, was relaxed, and counted from that crystal. With no strain that method gives 2.08 J/m², against 2.10 at 450 eV in the DFT code. Each material's crystal, the ceramic's surface energy and an insulator's band edges were calculated once beforehand, and aren't among this design's timed runs. The crystals and edges are from the DFT code, and a surface energy whose method isn't given above is from the DFT code.", "check_against_measurements": {"summary": "This method failed its check. On 45 pairs that would react, changes in the work of adhesion were 1.3 J/m² from those of liquid drops, mostly read at second hand, where 0.45 was allowed and predicting none gives 0.94. Under half of the large changes had the right sign. The drops' works were divided by 0.78, for temperature. A real drop lies on the products of its reaction, while this film lies on the unreacted crystal. The angle was not scored, and the height and any barrier are unchecked.", "properties": {}}, "caution": "Some of these results are doubtful; see the notes after them.", "work_of_adhesion_J_per_m2": 3.56, "work_to_part_J_per_m2": 4.29, "work_to_part_before_sides_relax_J_per_m2": 4.46, "work_to_part_by_PET_MAD_J_per_m2": 3.09, "given_back_as_sides_relax_J_per_m2": {"film": 0.1, "ceramic": 0.07}, "contact_angle_degrees": 0, "metal_surface_energy_J_per_m2": 1.78, "ceramic_surface_energy_mean_of_both_faces_J_per_m2": 4.68, "first_layer_above_highest_ceramic_atom_angstrom": 2.05, "first_layer_to_nearest_ceramic_atom": {"Pt–Ti": {"least_angstrom": 3.73, "mean_angstrom": 3.82, "film_atoms": 9, "film_atoms_near_the_least": 9, "near_means_within_angstrom": 0.35}, "Pt–B": {"least_angstrom": 2.14, "mean_angstrom": 2.27, "film_atoms": 9, "film_atoms_near_the_least": 8, "near_means_within_angstrom": 0.35}}, "in_the_top_angstrom_of_a_cell_of_the_bare_face": "2 B", "area_angstrom2": 55.4, "film_principal_strains": [-0.0397, -0.0397], "angle_as_laid_between_film_shortest_in_plane_bond_and_face_shortest_repeat_degrees": 19.1, "k_mesh": [4, 4, 1], "structure_relaxed_by_PET_MAD": {"cell_angstrom": [[-7.556, 2.618, 0.0], [1.511, -7.853, 0.0], [0.0, 0.0, 28.132]], "elements": ["Ti", "Ti", "Ti", "Ti", "Ti", "Ti", "Ti", "B", "B", "B", "B", "B", "B", "B", "B", "B", "B", "B", "B", "B", "B", "Ti", "Ti", "Ti", "Ti", "Ti", "Ti", "Ti", "B", "B", "B", "B", "B", "B", "B", "B", "B", "B", "B", "B", "B", "B", "Ti", "Ti", "Ti", "Ti", "Ti", "Ti", "Ti", "B", "B", "B", "B", "B", "B", "B", "B", "B", "B", "B", "B", "B", "B", "Pt", "Pt", "Pt", "Pt", "Pt", "Pt", "Pt", "Pt", "Pt", "Pt", "Pt", "Pt", "Pt", "Pt", "Pt", "Pt", "Pt", "Pt", "Pt", "Pt", "Pt", "Pt", "Pt", "Pt", "Pt", "Pt", "Pt", "Pt", "Pt", "Pt", "Pt", "Pt", "Pt", "Pt", "Pt", "Pt"], "positions_angstrom": [[-3.022, -5.235, 5.5], [-4.534, -2.617, 5.5], [-6.045, 0.0, 5.5], [0.0, -5.235, 5.5], [-1.511, -2.617, 5.5], [-3.022, 0.0, 5.5], [-6.045, -5.235, 5.5], [-3.022, -3.49, 7.03], [-4.534, -0.872, 7.03], [-6.045, 1.745, 7.03], [0.0, -3.49, 7.03], [-1.511, -0.872, 7.03], [-1.511, -6.108, 7.03], [-6.045, -3.49, 7.03], [-1.511, -4.363, 7.03], [-3.022, -1.745, 7.03], [-4.534, 0.873, 7.03], [-6.045, -1.745, 7.03], [0.0, -1.745, 7.03], [0.0, -6.98, 7.03], [-4.534, -4.363, 7.03], [-3.022, -5.235, 8.648], [-4.534, -2.618, 8.648], [-6.045, -0.0, 8.648], [-0.0, -5.235, 8.648], [-1.511, -2.618, 8.648], [-3.022, -0.0, 8.648], [0.0, 0.0, 8.648], [-3.02, -3.49, 10.258], [-4.527, -0.872, 10.264], [-6.043, 1.744, 10.258], [0.001, -3.49, 10.253], [-1.513, -0.869, 10.264], [-1.511, -6.113, 10.264], [-6.044, -3.49, 10.257], [-1.511, -4.363, 10.256], [-3.02, -1.74, 10.263], [-4.529, 0.869, 10.263], [-6.042, -1.745, 10.257], [0.001, -1.744, 10.256], [-0.004, -6.981, 10.263], [-4.533, -4.362, 10.252], [-3.025, -5.239, 11.869], [-4.525, -2.621, 11.87], [-6.041, -0.005, 11.867], [-0.003, -5.233, 11.867], [-1.505, -2.614, 11.87], [-3.019, -0.001, 11.939], [0.002, 0.007, 11.87], [-3.019, -3.496, 13.442], [-4.537, -0.893, 13.44], [-6.046, 1.742, 13.438], [0.002, -3.492, 13.377], [-1.489, -0.869, 13.447], [-1.523, -6.095, 13.442], [-6.042, -3.489, 13.435], [-1.508, -4.365, 13.43], [-3.007, -1.762, 13.449], [-4.551, 0.866, 13.446], [-6.044, -1.748, 13.434], [0.004, -1.748, 13.43], [0.008, -6.961, 13.449], [-4.532, -4.365, 13.386], [-6.996, -3.55, 15.474], [-8.074, 1.677, 15.463], [-12.071, -1.742, 15.555], [-7.538, -0.872, 15.539], [-13.045, 3.556, 15.473], [-9.478, -2.61, 15.466], [-12.618, 0.938, 15.463], [-10.559, 2.62, 15.672], [-10.129, 0.0, 15.473], [-8.514, -3.767, 17.973], [-9.525, 1.445, 17.972], [-6.0, -4.661, 17.95], [-9.033, -1.155, 17.919], [-7.004, 0.587, 17.915], [-11.034, -2.897, 17.948], [-6.51, -2.041, 17.914], [-12.063, 2.332, 17.976], [-11.557, -0.286, 17.951], [-11.521, 3.793, 20.365], [-11.017, 1.175, 20.365], [-9.002, 2.92, 20.365], [-10.514, -1.442, 20.365], [-8.498, 0.303, 20.365], [-6.484, 2.048, 20.365], [-7.995, -2.315, 20.365], [-5.98, -0.57, 20.365], [-5.476, -3.187, 20.365], [-6.987, -3.478, 22.632], [-7.995, 1.757, 22.632], [-12.025, -1.733, 22.632], [-7.491, -0.86, 22.632], [-13.032, 3.502, 22.632], [-9.506, -2.606, 22.632], [-12.528, 0.885, 22.632], [-10.514, 2.63, 22.632], [-10.01, 0.012, 22.632]]}, "structure_relaxed_by_DFT": {"cell_angstrom": [[-7.556, 2.618, 0.0], [1.511, -7.853, 0.0], [0.0, 0.0, 28.132]], "elements": ["Ti", "Ti", "Ti", "Ti", "Ti", "Ti", "Ti", "B", "B", "B", "B", "B", "B", "B", "B", "B", "B", "B", "B", "B", "B", "Ti", "Ti", "Ti", "Ti", "Ti", "Ti", "Ti", "B", "B", "B", "B", "B", "B", "B", "B", "B", "B", "B", "B", "B", "B", "Ti", "Ti", "Ti", "Ti", "Ti", "Ti", "Ti", "B", "B", "B", "B", "B", "B", "B", "B", "B", "B", "B", "B", "B", "B", "Pt", "Pt", "Pt", "Pt", "Pt", "Pt", "Pt", "Pt", "Pt", "Pt", "Pt", "Pt", "Pt", "Pt", "Pt", "Pt", "Pt", "Pt", "Pt", "Pt", "Pt", "Pt", "Pt", "Pt", "Pt", "Pt", "Pt", "Pt", "Pt", "Pt", "Pt", "Pt", "Pt", "Pt", "Pt", "Pt"], "positions_angstrom": [[-3.022, -5.235, 5.5], [-4.534, -2.617, 5.5], [-6.045, 0.0, 5.5], [0.0, -5.235, 5.5], [-1.511, -2.617, 5.5], [-3.022, 0.0, 5.5], [-6.045, -5.235, 5.5], [-3.022, -3.49, 7.03], [-4.534, -0.872, 7.03], [-6.045, 1.745, 7.03], [0.0, -3.49, 7.03], [-1.511, -0.872, 7.03], [-1.511, -6.108, 7.03], [-6.045, -3.49, 7.03], [-1.511, -4.363, 7.03], [-3.022, -1.745, 7.03], [-4.534, 0.873, 7.03], [-6.045, -1.745, 7.03], [0.0, -1.745, 7.03], [0.0, -6.98, 7.03], [-4.534, -4.363, 7.03], [-3.022, -5.235, 8.648], [-4.534, -2.618, 8.648], [-6.045, 0.0, 8.648], [0.0, -5.235, 8.648], [-1.511, -2.618, 8.648], [-3.022, 0.0, 8.648], [0.0, 0.0, 8.648], [-3.021, -3.488, 10.25], [-4.53, -0.873, 10.254], [-6.043, 1.744, 10.25], [0.001, -3.49, 10.246], [-1.512, -0.87, 10.254], [-1.512, -6.11, 10.253], [-6.046, -3.49, 10.25], [-1.511, -4.365, 10.25], [-3.02, -1.743, 10.254], [-4.531, 0.87, 10.253], [-6.042, -1.745, 10.25], [-0.0, -1.744, 10.25], [-0.002, -6.981, 10.254], [-4.533, -4.362, 10.247], [-3.03, -5.244, 11.849], [-4.519, -2.623, 11.853], [-6.04, -0.012, 11.849], [-0.01, -5.233, 11.849], [-1.5, -2.608, 11.852], [-3.021, -0.001, 11.907], [-0.001, 0.014, 11.852], [-3.012, -3.486, 13.41], [-4.534, -0.894, 13.425], [-6.042, 1.736, 13.415], [0.003, -3.491, 13.386], [-1.488, -0.862, 13.432], [-1.529, -6.095, 13.426], [-6.052, -3.486, 13.406], [-1.515, -4.371, 13.404], [-3.002, -1.758, 13.433], [-4.552, 0.863, 13.425], [-6.035, -1.747, 13.409], [0.0, -1.737, 13.4], [0.004, -6.958, 13.435], [-4.53, -4.363, 13.4], [-6.981, -3.549, 15.432], [-8.052, 1.678, 15.422], [-12.052, -1.752, 15.547], [-7.519, -0.877, 15.522], [-13.025, 3.541, 15.433], [-9.467, -2.621, 15.428], [-12.594, 0.925, 15.424], [-10.536, 2.61, 15.717], [-10.105, -0.007, 15.427], [-8.502, -3.766, 17.966], [-9.516, 1.436, 17.968], [-5.994, -4.668, 17.933], [-9.03, -1.158, 17.889], [-6.996, 0.588, 17.888], [-11.022, -2.901, 17.934], [-6.498, -2.046, 17.889], [-12.059, 2.332, 17.97], [-11.551, -0.286, 17.933], [-11.54, 3.798, 20.321], [-11.037, 1.181, 20.321], [-9.022, 2.926, 20.321], [-10.533, -1.437, 20.321], [-8.518, 0.308, 20.321], [-6.503, 2.053, 20.321], [-8.014, -2.309, 20.321], [-5.999, -0.564, 20.321], [-5.495, -3.182, 20.321], [-7.006, -3.473, 22.587], [-8.014, 1.762, 22.587], [-12.044, -1.728, 22.587], [-7.51, -0.855, 22.587], [-13.052, 3.508, 22.587], [-9.525, -2.6, 22.587], [-12.548, 0.89, 22.587], [-10.533, 2.635, 22.587], [-10.029, 0.017, 22.587]]}, "work_of_adhesion_is_capped": "The calculated work to part is larger than the metal's own work of cohesion, so the work of adhesion is the latter. The work to part is the interface's, and a margin of under about 0.1 J/m² doesn't settle which would break first.", "notes_on_the_results": {"warnings": ["To fit the cell, the film's area is reduced by over 5%. The metal's surface energy is that strained film's. The comparison with measurements used unstrained ones, so it doesn't test this one.", "The work to part, the contact angle and any cap on the work of adhesion are the strained film's too. A thick film or a drop would shed the strain, and its values would need a less strained cell.", "By PET-MAD's energies of known phases, these two would react, by 0.15 eV an atom. This is their contact before any new phase has grown."]}, "run_times": ["search of a film's placings with PET-MAD (99 atoms): 54 s on 16 vCPUs (AMD EPYC).", "r²SCAN+rVV10 relaxation of a slab, 5 runs (36 to 99 atoms): 40 to 172 s each on 16 vCPUs (AMD EPYC).", "r²SCAN+rVV10 relaxation of a metal's crystal and slab, 2 runs (8 atoms): 28 to 36 s each on 16 vCPUs (AMD EPYC)."]}